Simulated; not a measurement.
{"formula": "LiIr(SO4)2", "space_group": "C2/m", "property": "orbital make-up of the electronic states", "method": {"name": "r²SCAN, with Löwdin's projections of the states", "program": "our DFT code", "known_error": "In our tests on 61 crystals, our DFT code and VASP agreed within 0.05 eV on a centre and 1 point on a share nine times in ten, but another choice of orbitals often changes a share by 10 to 60% of itself, and typically moves a centre by 0.1 eV, or by 0.3 for an early metal's d and 0.7 for a metal's p."}, "notes": ["Our DFT code projects the states on free atoms' orbitals, made orthogonal by Löwdin's method, and our own script averages over energy, so counts and shares are approximate.", "A shell's centre is the mean energy of the middle 80% of its filled states, over all its element's atoms, and its marks are the means around their 10% and 90% points. Its count includes its share of the bonds, so a formally empty shell has one too.", "What a shell has below the lowest energy that is counted, as in the 2s bands of N, O and F, is left out, so its count can be short.", "Energies are from the valence-band top, and states are counted down to −12 eV. A shell may have gaps between its marks, so its centre is a mean and needn't be a level. Weight in a distant band can pull a mark far out, and the centre too.", "The shares of the highest filled and the lowest empty state are means over any states that are degenerate with them. Those within 0.3 eV can differ, since a flatter band nearby can outweigh that state.", "The rest of the states lies in shells that aren't named, such as most elements' outer s, or in no orbital, as between the atoms. Most metals' empty p shells aren't projected on, so their neighbours' counts and shares take in part of that weight.", "These states are calculated without spin–orbit coupling, which would split Ir 5d.", "The remaining notes are on the crystal's structure and ground state.", "In our tests on compounds of Rh, Ir, Pd, Pt or Au with oxygen or a halogen, the gap in r²SCAN was typically 30 to 50% narrower than HSE06's, which may itself be too wide."], "structure": {"cell": {"a": 7.921, "b": 5.176, "c": 6.524, "beta": 92.04}, "sites": [["Li", "2a", 0, 0, 0], ["Ir", "2c", 0, 0, 0.5], ["S", "4i", 0.346, 0, 0.2664], ["O", "4i", 0.2413, 0, 0.0829], ["O", "4i", 0.2547, 0, 0.4611], ["O", "8j", 0.04, 0.2654, 0.7329]], "relaxed_in": "r²SCAN", "starting_structure": "a calculated one, made by putting other elements into a structure from the Materials Project or the Crystallography Open Database and relaxing it with the learned potential PET-OMat"}, "values": {"filled_shells": {"Ir 5d": {"electrons_per_atom": 7.1, "centre_eV": -2.12, "lower_mark_eV": -7.7, "upper_mark_eV": -0.2}, "S 3p": {"electrons_per_atom": 1.2, "centre_eV": -8.11, "lower_mark_eV": -9.4, "upper_mark_eV": -4.5}, "O 2p": {"electrons_per_atom": 4.9, "centre_eV": -4.97, "lower_mark_eV": -9.2, "upper_mark_eV": -2.2}}, "shares_within_0.3_eV_of_the_valence_band_top_percent": {"Ir 5d": 63, "O 2p": 35, "the rest": 2}, "shares_within_0.3_eV_of_the_conduction_band_bottom_percent": {"Ir 5d": 62, "O 2p": 19, "S 3p": 5, "the rest": 14}, "shares_of_the_highest_filled_state_percent": {"Ir 5d": 63, "O 2p": 35, "the rest": 1}, "shares_of_the_lowest_empty_state_percent": {"Ir 5d": 63, "O 2p": 17, "S 3p": 6, "the rest": 15}}, "ground_state": {"method": "r²SCAN", "program": "our DFT code", "energy_above_hull_meV_per_atom": 6, "magnetic_order": "none"}, "run_times": {"this_property": ["Our DFT code, r²SCAN single point with density of states (12 atoms, 144 k-points, 1,521-point k-mesh for the density of states): 18 s on 16 vCPUs (AMD EPYC)."]}}